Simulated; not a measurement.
{"formula": "La4Ag2S", "space_group": "C2/m", "property": "electric field gradients and quadrupole couplings", "method": {"name": "r²SCAN", "program": "dft", "known_error": "These runs use the DFT code's usual PAW data, as the ground state did."}, "notes": ["The gradients are for atoms at rest. Vzz is the tensor's principal value of largest size. A coupling is the size of eQVzz/h, for the isotope's tabulated quadrupole moment Q (Stone, IAEA, INDC(NDS)-0833, 2021). A site's number counts its element's sites in the structure's order.", "The gradients are those of the magnetic state, whose order, uneven filling of the orbitals or slight distortion can give a site a gradient or an asymmetry that the structure's symmetry forbids. Where it makes a site's atoms differ, the largest is given. An NQR line leaves out the hyperfine field of that order, which would split it."], "caution": "Some of these results are doubtful; see the notes after them.", "structure": {"cell": {"a": 13.794, "b": 4.179, "c": 8.94, "beta": 124.86}, "sites": [["La", "4i", 0.0948, 0, 0.3871], ["La", "4i", 0.3351, 0, 0.9251], ["Ag", "4i", 0.3827, 0, 0.3244], ["S", "2a", 0, 0, 0]], "relaxed_in": "r²SCAN", "starting_structure": "a calculated one from the Alexandria database"}, "values": {"sites": {"La1": {"Vzz_1e21_V_per_m2": -4.66, "asymmetry": 0.57, "Vzz_axis": "towards a neighbouring S", "isotope": "139La", "quadrupole_coupling_size_MHz": 23.2, "highest_NQR_line_MHz": 4.8}, "La2": {"Vzz_1e21_V_per_m2": 13.6, "asymmetry": 0.06, "Vzz_axis": "at 83° to its shortest bond (to S)", "isotope": "139La", "quadrupole_coupling_size_MHz": 67.8, "highest_NQR_line_MHz": 14.5}, "Ag": {"Vzz_1e21_V_per_m2": -7.59, "asymmetry": 0.07}, "S": {"Vzz_1e21_V_per_m2": 0.66, "asymmetry": 0.4, "isotope": "33S", "quadrupole_coupling_size_MHz": 1.1, "highest_NQR_line_MHz": 0.566}}}, "ground_state": {"method": "r²SCAN", "program": "dft", "energy_above_hull_meV_per_atom": 45, "magnetic_order": "ferromagnetic", "kind_of_order_is_decided_in_this_method": false}, "notes_on_the_results": {"notes": ["At Ag and S, a coarser mesh of k-points may change the gradient by up to a quarter, or by 0.04 × 10²¹ V/m² where it is small.", "The remaining notes are on the crystal's structure and ground state.", "The magnetic order is undecided, since a rougher run with opposed spins, which are slight within the atomic spheres, ended near or below parallel spins and wasn't followed up. DFT often gives a metal weak moments that the real one lacks, so this one's may not be real."]}, "run_times": {"this_property": ["r²SCAN single point with electric field gradients (7 atoms, 1,944 k-points, spin-polarised): 7.9 min on 16 vCPUs (Intel Xeon).", "r²SCAN single point with electric field gradients on a coarser k-mesh as a check (7 atoms, 882 k-points, spin-polarised): 2.8 min on 16 vCPUs (Intel Xeon).", "Together these used 2.8 vCPU-hours."]}}